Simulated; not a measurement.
{"formula": "Ag2BiCl5", "space_group": "C2/c", "property": "refractive index and optical absorption", "method": {"name": "r²SCAN with spin–orbit coupling, by independent particles, with the shift that would give HSE06's gap without the coupling, and without excitons, local fields or phonons", "program": "dft", "known_error": "In our tests it missed 15 measured gaps of compounds of Tl, Pb or Bi by 0.4 eV on average, mostly too low, and eight refractive indices were 4% too high."}, "notes": ["Each transition is smeared by 0.1 eV, which limits how well an onset is placed.", "The remaining notes are on the crystal's structure and ground state.", "r²SCAN+rVV10 puts Cu's and Ag's filled d levels too high, so such a compound's gap is typically 1 to 2 eV too narrow, and can close.", "With spin–orbit coupling a gap in r²SCAN+rVV10 is usually too narrow, so it needn't be nearer the real one than the gap without."], "values": {"refractive_index_at_long_wavelengths": 2.16, "electronic_permittivity": 4.65, "refractive_index_at_589_nm": 2.32, "refractive_index_at_589_nm_by_polarisation": {"at 23° from c": 2.27, "at 42° from a": 2.32, "along b": 2.37}, "birefringence_at_long_wavelengths": 0.077, "birefringence_at_589_nm": 0.098, "abbe_number": null, "onset_of_direct_absorption_at_1_per_μm_eV": 2.61, "onset_above_band_gap_eV": 0.12, "onset_of_direct_absorption_at_10_per_μm_eV": 2.93, "direct_absorption_at_589_nm_per_μm": 0, "efficiency_of_an_ideal_solar_cell_0.5_μm_thick_by_direct_absorption_percent": 9.9}, "structure": {"cell": {"a": 12.66, "b": 7.077, "c": 9.706, "beta": 108.8}, "sites": [["Ag", "8f", 0.1231, 0.4771, 0.1912], ["Bi", "4a", 0, 0, 0], ["Cl", "4e", 0, 0.8116, 0.25], ["Cl", "8f", 0.0921, 0.3266, 0.4436], ["Cl", "8f", 0.2017, 0.1482, 0.1389]], "relaxed_in": "r²SCAN+rVV10", "starting_structure": "a calculated one from the Alexandria database"}, "ground_state": {"method": "r²SCAN+rVV10", "program": "dft", "energy_above_hull_meV_per_atom": 24, "magnetic_order": "none"}, "notes_on_the_results": {"notes": ["Every transition is moved up by 0.80 eV, which without the coupling would make the least direct gap 3.35 eV, as in HSE06. The coupling narrows r²SCAN's least direct gap by 0.74 eV, to 1.81 eV, which the shift makes 2.61 eV. It narrows r²SCAN's band gap by 0.73 eV, and the same change turns the 3.21 eV in HSE06 into 2.48 eV.", "Up to 10 eV, the mean ε₂, smoothed by 0.1 eV, has peaks of 2.8 at 3.3 eV and 4.4 at 5.5 eV.", "The mean index rises by 0.2709 from 656 to 486 nm, for an Abbe number of 4.9, which doesn't count, since the crystal absorbs at or near those wavelengths.", "Sunlight (AM1.5G) offers 6.4 mA/cm² above the band gap of 2.48 eV, of which a film 500 nm thick on a mirror, with no reflection at its front, absorbs 4.9 by direct transitions. With only the radiative loss of a perfect absorber with that gap, a film's efficiency would be 9.9%.", "Without the coupling, by the same functional and shift, absorption would reach 1 per μm at 3.35 eV, which is 0.14 eV above its band gap of 3.21 eV; the index at 589 nm would be 2.18; the Abbe number would be 15.4; a film's efficiency would be 1.9%."]}, "run_times": {"this_property": ["r²SCAN single point (16 atoms, 30 k-points): 28 s on 4 vCPUs (Intel Xeon).", "r²SCAN single point (16 atoms, 98 k-points): 10 s on 16 vCPUs (Intel Xeon).", "r²SCAN single point with band energies, 2 runs (16 atoms, 30 k-points): 8 s (bands at 29 k-points) and 12 s (bands at 74 k-points) on 16 vCPUs (Intel Xeon).", "HSE06 single point with band energies (16 atoms, 30 k-points, bands at 5 k-points): 20 s on 16 vCPUs (AMD EPYC).", "r²SCAN+SOC single point with band energies (16 atoms, 30 k-points, with a search for the band edges over many further k-points): 16 s on 16 vCPUs (AMD EPYC).", "r²SCAN+SOC single point with independent-particle optics (16 atoms, 75 k-points, 600-point k-mesh for the optics, 326 bands): 9.3 min on 16 vCPUs (AMD EPYC).", "r²SCAN single point with independent-particle optics (16 atoms, 75 k-points, 600-point k-mesh for the optics, 163 bands): 46 s on 16 vCPUs (AMD EPYC).", "r²SCAN single point with independent-particle optics (16 atoms, 48 k-points, 24-point k-mesh for the optics, 163 bands, k·p interpolation between the k-points): 2.2 min on 4 vCPUs (Intel Xeon).", "Together these used 3.2 vCPU-hours."]}}